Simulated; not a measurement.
{"property": "hyperfine couplings of a paramagnetic defect, as ESR and ENDOR would see them", "host": "orthorhombic Si₂N₂O", "formula": "Si2N2O", "defect": "F on a site of O next to N on a site of O", "symbol": "F_O–N_O", "charge": 1, "spin_S": "1/2", "method": "Every coupling is calculated by DFT, and not measured, in the plane-wave PAW program VASP 6.6.1 (a patched build), with the tensors as in Szász, Hornos, Marsman and Gali (Phys. Rev. B 88, 075202). Each is under its method's name: the screened hybrid HSE06; DD-PBE0, an unscreened hybrid with a share of 1/ε∞ = 0.311 of exact exchange (with ε∞ from r²SCAN in our DFT code); the meta-GGA r²SCAN; or the GGA PBEsol. With less exact exchange a trapped carrier tends to spread further. The cell has 160 sites, on r²SCAN's lattice from our DFT code, with the Γ point alone, a cutoff of 400 eV and the PAW files F, N, O and Si_GW. The starting structure and the spin came from an earlier search over sites, shapes and spins, in r²SCAN and HSE06 in our DFT code. HSE06 relaxed it at that spin, aiming at forces under 0.05 eV/Å. Each method was then made self-consistent at that one structure and spin, from HSE06's orbitals. The contact term includes VASP's perturbative term for the core's polarisation at F, N and O, which VASP finds with a GGA's potential in every method. It leaves out the frozen core's polarisation at Si. The calculation is scalar-relativistic, with no spin–orbit coupling, and so has no g shift and no orbital term. It has no vibrations either. Nuclear spins, moments and abundances are from EasySpin's table, after Stone (IAEA INDC(NDS)-0658 and 0650).", "lab_check": "For nuclei other than transition-metal guests' own, the method passed its check against 73 measured couplings of 45 centres: HSE06's median error in a coupling's size was 7%, with 65 within 30%. DD-PBE0's was 7%, r²SCAN's 10% and PBEsol's 19%. HSE06's median error in 16 measured quadrupole couplings' sizes was 8%, and 58 of 71 centres had the point group of their source's model. Signs weren't checked, and many of the measured values were read from abstracts or from others' tables. Another 8 measured centres have no finished calculation.", "known_error": "In tests in HSE06 on a few centres, the largest coupling of the atom with the most spin changed by up to 7% in a cell twice as large (5 centres, in SiC, AlN, Si₃N₄ and HfO₂), by up to 3% with a higher cutoff and finer grids (9 centres), and by under 1% when relaxed further (10). In the first two of those tests, weaker couplings changed by up to 11% and 6%. All of those were at the Γ point. For five more centres in smaller cells of InGaZnO₄, In₂O₃ and ZnO, three of them at a mean-value point, the higher cutoff and finer grids changed none by over 4%. In narrower gaps the spin reaches further, and the errors are larger: for Se⁺ in Si, in PBEsol, 512 sites on a mesh changed the nearest Si's coupling by about 20%, and a weaker one by over a factor of two. Each PAW file was tested on a few small radicals or free ions, against all-electron X2C in PySCF in the same functional, with the coupling's operator by our own code. Each isotope below has VASP's error in a for the worst test with s-like spin, and for the worst with pure p or d spin, whose a comes from polarisation alone, where there was such a test. Those errors are percentages of the all-electron HSE06 value, and a positive one lies on the side away from zero. With p or d spin, much of r²SCAN's and PBEsol's difference from HSE06 in a is this error in the core's treatment, so b and the atoms' spins compare the functionals more fairly. The field gradients weren't tested in that way. Quadrupole couplings of B, Zn, Ga, Ge and In may be somewhat off. Searching 61 defects again, with three times the random moves, found a lower state at 7 of their 183 stable charges (4%).", "definitions": "Couplings are for H = S·A·I, with the state's whole spin S, and include the sign of the isotope's magnetic moment. The isotropic part a is the contact term. The axial part b is half of the dipolar principal value of largest size, so an axial tensor has a + 2b along its axis and a − b across it. At g = 2, 28.0 MHz splits a line by 1 mT. Vzz is the electric field gradient's principal value of largest size, and η is |Vxx − Vyy|/|Vzz|. In the methods other than HSE06, b and Vzz are from the principal values whose axes lie nearest to HSE06's. An atom's spin is the net spin, in electrons, of all the space that is nearer to it than to any other atom, so a vacancy's is shared among its neighbours. The parts by angular momentum are those within its PAW sphere, which misses much of a diffuse orbital and can take in some of a neighbour's. Places are in Å from the defect's middle. They and the axes are in the Cartesian frame of the primitive cell below. A small v is a vacancy.", "structure_in_HSE06": {"in_words": "One N lies on a 2-fold site of O, with 2 Si at 1.70 Å. One F lies on a 2-fold site of O, with 2 Si at 1.78 to 1.79 Å. Those two atoms are 3.04 Å apart.", "atoms_as_element_x_y_z_spin": ["N 0.00 -1.07 -1.08 0.83", "F 0.00 1.07 1.08 0.00", "Si -1.62 -0.88 -1.54 0.00", "Si 1.62 -0.89 -1.54 0.00", "Si -1.74 0.74 0.86 0.00", "Si 1.74 0.74 0.86 0.00"]}, "spin_on_all_atoms_by_element": {"HSE06": {"F": 0.0, "N": 0.98, "O": 0.01, "Si": 0.01}, "DD-PBE0": {"F": 0.0, "N": 0.98, "O": 0.01, "Si": 0.01}, "r²SCAN": {"F": 0.0, "N": 0.98, "O": 0.01, "Si": 0.0}, "PBEsol": {"F": 0.0, "N": 0.96, "O": 0.03, "Si": 0.02}}, "isotopes": {"¹⁴N": {"I": "1", "γ/2π_MHz/T": 3.078, "Q_barn": 0.02044, "natural_abundance_percent": 99.632, "tests_on_radicals": {"with s-like spin": {"all_electron_a_in_HSE06_MHz": 127, "VASP's_error_percent": {"HSE06": 2, "r²SCAN": 13, "PBEsol": 5}}, "with pure p spin": {"all_electron_a_in_HSE06_MHz": 26.2, "VASP's_error_percent": {"HSE06": 6, "r²SCAN": 67, "PBEsol": 22}}, "VASP's_error_in_b_in_HSE06_percent": 3}}, "¹⁹F": {"I": "1/2", "γ/2π_MHz/T": 40.078, "natural_abundance_percent": 100.0, "tests_on_radicals": {"with s-like spin": {"all_electron_a_in_HSE06_MHz": 999, "VASP's_error_percent": {"HSE06": -1, "r²SCAN": 7, "PBEsol": 0}}, "with pure p spin": {"all_electron_a_in_HSE06_MHz": 153, "VASP's_error_percent": {"HSE06": 32, "r²SCAN": 205, "PBEsol": 59}}, "VASP's_error_in_b_in_HSE06_percent": 1}}, "²⁹Si": {"I": "1/2", "γ/2π_MHz/T": -8.465, "natural_abundance_percent": 4.6832, "tests_on_radicals": {"with s-like spin": {"all_electron_a_in_HSE06_MHz": -416, "VASP's_error_percent": {"HSE06": 1, "r²SCAN": -5, "PBEsol": 2}}, "with pure p spin": {"all_electron_a_in_HSE06_MHz": -145, "VASP's_error_percent": {"HSE06": 3, "r²SCAN": -15, "PBEsol": 8}}, "VASP's_error_in_b_in_HSE06_percent": -1}}, "¹⁷O": {"I": "5/2", "γ/2π_MHz/T": -5.774, "Q_barn": -0.0256, "natural_abundance_percent": 0.038, "tests_on_radicals": {"with s-like spin": {"all_electron_a_in_HSE06_MHz": -275, "VASP's_error_percent": {"HSE06": 3, "r²SCAN": 15, "PBEsol": 6}}, "with pure p spin": {"all_electron_a_in_HSE06_MHz": -58.8, "VASP's_error_percent": {"HSE06": 5, "r²SCAN": 69, "PBEsol": 19}}, "VASP's_error_in_b_in_HSE06_percent": 2}}}, "about_the_shells": "No symmetry was imposed on the runs. The approximate point group has those of the crystal's operations that keep the nearby atoms within 0.07 Å (0.2 Å in a flexible network, if its bonds match), and the main spins and their couplings within 15%, in HSE06 or on a mesh if one was run. Spins and tensors are averaged over it, since the supercell and its k-point often have less symmetry than the defect. Where they split like nuclei by more than that, the group found is too low. A shell is the nuclei of one element that lie about as far from the defect's middle and whose principal values match within about 5% of the largest, by symmetry or by chance. Its values are their mean, and its place, neighbours and axis are those of one of them. Only the defect's own atoms, those with the most spin and the most strongly coupled are given, and none that lies nearly as close to the defect's image in the next cell. The values are for one frozen structure, whose spin can be gathered on fewer atoms than ESR finds. A real centre that hops or tunnels between like distortions shows their average, and one on another of the host's sites may differ.", "approximate_point_group": "Cs", "shells": [{"nucleus": "¹⁴N", "count": 1, "role": "the defect's own and the one with the most spin in HSE06", "place_Å": "0.00 -1.07 -1.08", "neighbours": "2 Si at 1.70 Å", "spin_on_each_atom": {"HSE06": 0.831, "DD-PBE0": 0.848, "r²SCAN": 0.799, "PBEsol": 0.707}, "spin_in_its_sphere_in_HSE06": {"s": 0.02, "p": 0.525}, "isotropic_a_MHz": {"HSE06": 26.2, "DD-PBE0": 27.4, "r²SCAN": 48.8, "PBEsol": 19.0}, "core's_part_of_a_in_HSE06_MHz": -37.8, "axial_b_MHz": {"HSE06": 38.2, "DD-PBE0": 38.8, "r²SCAN": 37.4, "PBEsol": 32.3}, "principal_values_in_HSE06_MHz": [103, -12.6, -11.3], "axis_of_b_in_HSE06": "0.00 1.00 0.00", "quadrupole_coupling_eQVzz/h_MHz": {"HSE06": 5.45, "DD-PBE0": 5.57, "r²SCAN": 5.23, "PBEsol": 4.47}, "η_in_HSE06": 0.49}, {"nucleus": "¹⁹F", "count": 1, "role": "the defect's own", "place_Å": "0.00 1.07 1.08", "from_the_nearest_atom_with_the_most_spin_Å": 3.04, "neighbours": "2 Si at 1.78 to 1.79 Å", "spin_on_each_atom": {"HSE06": -0.001, "DD-PBE0": -0.001, "r²SCAN": -0.001, "PBEsol": -0.001}, "isotropic_a_MHz": {"HSE06": -7.97, "DD-PBE0": -8.52, "r²SCAN": -7.34, "PBEsol": -3.52}, "core's_part_of_a_in_HSE06_MHz": 0.65, "axial_b_MHz": {"HSE06": 1.58, "DD-PBE0": 1.71, "r²SCAN": 1.21, "PBEsol": 1.0}, "principal_values_in_HSE06_MHz": [-10.1, -9.01, -4.81], "axis_of_b_in_HSE06": "0.00 0.80 0.60"}, {"nucleus": "²⁹Si", "count": 2, "place_Å": "-1.62 -0.88 -1.54", "from_the_nearest_atom_with_the_most_spin_Å": 1.7, "neighbours": "4 N at 1.70 to 1.74 Å", "spin_on_each_atom": {"HSE06": 0.003, "DD-PBE0": 0.003, "r²SCAN": -0.002, "PBEsol": 0.003}, "spin_in_its_sphere_in_HSE06": {"s": -0.004, "p": -0.008, "d": 0.007}, "isotropic_a_MHz": {"HSE06": 32.6, "DD-PBE0": 34.1, "r²SCAN": 33.6, "PBEsol": 26.1}, "axial_b_MHz": {"HSE06": -0.93, "DD-PBE0": -0.9, "r²SCAN": -0.81, "PBEsol": -1.02}, "principal_values_in_HSE06_MHz": [33.9, 33.2, 30.8], "axis_of_b_in_HSE06": "0.86 0.44 0.27"}, {"nucleus": "¹⁴N", "count": 2, "place_Å": "-1.99 0.65 -0.80", "from_the_nearest_atom_with_the_most_spin_Å": 2.64, "neighbours": "3 Si at 1.68 to 1.74 Å", "spin_on_each_atom": {"HSE06": 0.044, "DD-PBE0": 0.041, "r²SCAN": 0.051, "PBEsol": 0.062}, "spin_in_its_sphere_in_HSE06": {"s": 0.004, "p": 0.032}, "isotropic_a_MHz": {"HSE06": 8.71, "DD-PBE0": 8.89, "r²SCAN": 9.7, "PBEsol": 7.67}, "core's_part_of_a_in_HSE06_MHz": -2.3, "axial_b_MHz": {"HSE06": 2.58, "DD-PBE0": 2.43, "r²SCAN": 2.98, "PBEsol": 3.33}, "principal_values_in_HSE06_MHz": [13.9, 6.18, 6.07], "axis_of_b_in_HSE06": "0.93 -0.23 -0.27", "quadrupole_coupling_eQVzz/h_MHz": {"HSE06": -1.85, "DD-PBE0": -1.89, "r²SCAN": -1.69, "PBEsol": -1.56}, "η_in_HSE06": 0.19}, {"nucleus": "¹⁴N", "count": 2, "place_Å": "-2.52 -2.13 -0.79", "from_the_nearest_atom_with_the_most_spin_Å": 2.76, "neighbours": "3 Si at 1.72 to 1.73 Å", "spin_on_each_atom": {"HSE06": 0.031, "DD-PBE0": 0.027, "r²SCAN": 0.04, "PBEsol": 0.055}, "spin_in_its_sphere_in_HSE06": {"s": 0.001, "p": 0.023}, "isotropic_a_MHz": {"HSE06": 2.06, "DD-PBE0": 2.21, "r²SCAN": 2.79, "PBEsol": 1.37}, "core's_part_of_a_in_HSE06_MHz": -1.76, "axial_b_MHz": {"HSE06": 1.94, "DD-PBE0": 1.77, "r²SCAN": 2.43, "PBEsol": 3.01}, "principal_values_in_HSE06_MHz": [5.94, 0.19, 0.06], "axis_of_b_in_HSE06": "0.99 -0.10 -0.02", "quadrupole_coupling_eQVzz/h_MHz": {"HSE06": -2.07, "DD-PBE0": -2.11, "r²SCAN": -1.89, "PBEsol": -1.73}, "η_in_HSE06": 0.08}, {"nucleus": "²⁹Si", "count": 2, "place_Å": "2.90 1.91 -1.57", "from_the_nearest_atom_with_the_most_spin_Å": 4.18, "neighbours": "1 O at 1.62 Å and 3 N at 1.71 to 1.74 Å", "spin_on_each_atom": {"HSE06": 0.003, "DD-PBE0": 0.002, "r²SCAN": 0.003, "PBEsol": 0.003}, "spin_in_its_sphere_in_HSE06": {"p": 0.001, "d": 0.001}, "isotropic_a_MHz": {"HSE06": -3.43, "DD-PBE0": -3.27, "r²SCAN": -3.48, "PBEsol": -3.75}, "axial_b_MHz": {"HSE06": -0.54, "DD-PBE0": -0.52, "r²SCAN": -0.55, "PBEsol": -0.56}, "principal_values_in_HSE06_MHz": [-4.5, -2.99, -2.81], "axis_of_b_in_HSE06": "0.24 0.78 -0.58"}, {"nucleus": "¹⁷O", "count": 2, "place_Å": "-4.45 1.56 -1.31", "from_the_nearest_atom_with_the_most_spin_Å": 5.18, "neighbours": "2 Si at 1.62 to 1.63 Å", "spin_on_each_atom": {"HSE06": 0.002, "DD-PBE0": 0.002, "r²SCAN": 0.003, "PBEsol": 0.004}, "spin_in_its_sphere_in_HSE06": {"p": 0.002}, "isotropic_a_MHz": {"HSE06": -2.18, "DD-PBE0": -2.01, "r²SCAN": -2.82, "PBEsol": -2.95}, "core's_part_of_a_in_HSE06_MHz": 0.23, "axial_b_MHz": {"HSE06": -0.39, "DD-PBE0": -0.35, "r²SCAN": -0.51, "PBEsol": -0.72}, "principal_values_in_HSE06_MHz": [-2.95, -1.81, -1.76], "axis_of_b_in_HSE06": "0.76 -0.46 0.46", "quadrupole_coupling_eQVzz/h_MHz": {"HSE06": -5.25, "DD-PBE0": -5.28, "r²SCAN": -4.99, "PBEsol": -4.93}, "η_in_HSE06": 0.1}, {"nucleus": "²⁹Si", "count": 2, "place_Å": "-1.74 0.74 0.86", "from_the_nearest_atom_with_the_most_spin_Å": 3.17, "neighbours": "3 N at 1.68 Å and 1 F at 1.78 Å", "spin_on_each_atom": {"HSE06": 0.0, "DD-PBE0": 0.0, "r²SCAN": 0.001, "PBEsol": 0.002}, "isotropic_a_MHz": {"HSE06": 1.72, "DD-PBE0": 1.71, "r²SCAN": 2.15, "PBEsol": 2.02}, "axial_b_MHz": {"HSE06": -0.38, "DD-PBE0": -0.39, "r²SCAN": -0.37, "PBEsol": -0.34}, "principal_values_in_HSE06_MHz": [2.27, 1.93, 0.95], "axis_of_b_in_HSE06": "0.70 -0.45 -0.56"}], "agreement_between_methods": {"about": "Each is against HSE06. The overlap is 1 − Σ|s − s′|/Σ(|s| + |s′|) over all atoms, and is 1 where their spins are the same. The counts and the mean are over the shells above that have a principal value of 5 MHz or more in HSE06, and the mean is of the changes' sizes, in the principal value whose axis lies nearest to that of HSE06's largest.", "DD-PBE0": {"overlap_of_the_atoms'_spins": 0.98, "shells_with_the_same_sign_of_a": "5 of 5", "same_strongest_shell": true, "mean_change_in_the_largest_principal_value_percent": 3}, "r²SCAN": {"overlap_of_the_atoms'_spins": 0.96, "shells_with_the_same_sign_of_a": "5 of 5", "same_strongest_shell": true, "mean_change_in_the_largest_principal_value_percent": 15}, "PBEsol": {"overlap_of_the_atoms'_spins": 0.88, "shells_with_the_same_sign_of_a": "5 of 5", "same_strongest_shell": true, "mean_change_in_the_largest_principal_value_percent": 23}}, "host_crystal": {"space_group": "Cmc2_1", "primitive_cell_Å": ["0.0000 0.0000 4.8559", "4.4423 2.7505 0.0000", "-4.4423 2.7505 0.0000"], "supercell_matrix": [[-2, 2, 1], [-2, -2, -1], [0, -2, 1]], "nearest_image_Å": 13.5}, "run_times": ["a rough start in PBEsol or PBEsol+U, an HSE06 relaxation, and the couplings in HSE06 and then in the three other methods, in VASP (160 atoms): 3,917 s on 16 vCPUs (Intel Xeon)."]}